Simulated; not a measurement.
{"formula": "RbV2WO8", "space_group": "C2/m", "property": "magnetic ground state among collinear orders", "method": {"name": "r²SCAN+U (U = 1 eV on V and 3 eV on W)", "program": "dft", "known_error": "On oxides and halides with a U in our tests, it told rightly whether a magnet has a net moment or is an antiferromagnet in 158 of 184, missed measured ordered moments by 0.3 μB on average, and gave an order to 10 of 11 that really have none. Its competing phases and elements may have used any of our builds. Put on one zero, their energies agreed within 0.13 meV per atom in nine of ten, but about one magnetic run in fifty ended in another state."}, "notes": ["The moments are spins alone, and a site's is that within a sphere whose radius is about 0.4 of its atom's shortest bond. That holds only a third to three quarters of a 4d or 5d ion's spin.", "A label such as O1 counts that element's sites, in the structure's order.", "The values with spin–orbit coupling rest on a further run, with no atom moved and the spins started along c. All the others leave it out.", "The magnetic orders were compared without spin–orbit coupling, which is strong on W, and can change which is lowest.", "A U can give moments to a compound with one d electron that really has none, as it does the metal SrVO₃, and VO₂, whose ions really pair.", "With a U, an order of the d orbitals can distort a crystal far more than it really does."], "caution": "Some of these results are doubtful; see the notes after them.", "values": {"magnetic_order": "antiferromagnetic", "kind_of_order_is_decided_in_this_method": true, "net_moment_μB_per_formula_unit": 0.0, "site_moments_μB": {"V": [0.17, -0.17], "W": [0.34, -0.34], "O1": [0.05, -0.05]}, "with_spin_orbit": {"sizes_of_spin_moments_μB": {"V": 0.17, "W": 0.34}}, "without_it_on_the_same_k_points": {"sizes_of_spin_moments_μB": {"V": 0.17, "W": 0.34}}, "list_of_orders": [{"order": "spins opposed in half of the W–W pairs at 5.38 Å (0.1 μB on V)", "energy_meV_per_magnetic_atom": -1.4}, {"order": "parallel spins", "energy_meV_per_magnetic_atom": 0}, {"order": "another order (0.1 μB on V)", "energy_meV_per_magnetic_atom": 0.0}]}, "structure": {"cell": {"a": 9.267, "b": 5.6, "c": 7.993, "beta": 92.74}, "sites": [["Rb", "2a", 0, 0, 0], ["V", "4i", 0.3572, 0, 0.7097], ["W", "2c", 0, 0, 0.5], ["O", "4i", 0.1992, 0, 0.5847], ["O", "4i", 0.3223, 0, 0.9054], ["O", "8j", 0.0441, 0.2395, 0.3362]], "relaxed_in": "r²SCAN+U (U = 1 eV on V and 3 eV on W)", "starting_structure": "a calculated one from the Alexandria database"}, "ground_state": {"method": "r²SCAN+U", "program": "dft", "energy_above_hull_meV_per_atom": 46}, "notes_on_the_results": {"notes": ["By their coarse meshes of k-points, the list's energies can be several meV off.", "The crystal's relaxation began in space group P-3m1 with 12 atoms in the primitive cell, and didn't keep that symmetry.", "Spins are parallel out to 4.73 Å, and opposed in all of the V–V pairs at 5.23 Å and in none at 5.41 Å. The spins form (001) layers 1.7 to 4.6 Å apart, three up and three down. The pairs that O bridges at over 140° are V–O–W at 3.55 Å (147°) and 3.64 Å (165°), all parallel.", "This is the lowest state found from 26 collinear starts. The list's distances and energies, per V or W atom, are from rougher runs with fewer k-points, on one structure close to the final one. The order that ends lowest has all of V–V at 5.26 Å and none of W–W at 5.38 Å opposed. With the two compared states relaxed and with the full k-points, this state lies 9.6 meV per V or W atom below parallel spins. The order that is lowest in the list ends 0.1 meV per V or W atom above this one. The list leaves out further states, from +24 up.", "The electrons with a U may settle in several states, and this is the lowest that a search found in this cell. The orbitals with a U have less symmetry than the starting structure, and the atoms were free to follow. A run that starts from free atoms' orbitals, with high parallel spins, ends instead in another metallic state. That lies 3 meV per atom above the lowest state that a search of the orbitals finds, with both on a starting guess that a learned potential had relaxed and DFT hadn't.", "The ground state's Fermi level lies about 0.7 eV above a gap of about 2.0 eV, with 2 electrons between them for every 24 atoms.", "The crystal comes out as a metal with its U, which suits insulators: a U favours moments, and an order of charges or orbitals that would open a gap can be missed."]}}